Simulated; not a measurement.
{"formula": "Ho3CrB7", "space_group": "Cmcm", "property": "surface energy and work function", "of": {"face": "(0 0 1)", "terminations": ["Ho, with B at 0.25 Å beneath it as cut", "B, with B at 0.51 Å and HoCrB at 1.43 Å beneath it as cut"]}, "method": {"name": "r²SCAN on a slab", "program": "our DFT code", "known_error": "In our r²SCAN tests on four faces of Fe and Ni, work functions were 0.25 to 1.0 eV too low, and Fe's mean surface energy matched measurement; other magnets' are untested."}, "notes": ["The slab was started in the crystal's magnetic order, and no other was tried at the face.", "The surface stress is rough: in our test on one face of a metal, it went from 0.8 to 1.9 N/m with the mesh and the thickness.", "The moments are sizes, for each element's outermost atoms, however deep those lie. Each is within a sphere whose radius is about 0.4 of its atom's shortest bond, so a change in that bond at the face changes the value by that alone.", "The cut breaks 40.8 Ho–B (2.61 to 2.68 Å), 14.8 Ho–Ho (3.43 to 3.60 Å), 7.4 B–B (1.87 to 1.90 Å) and 7.4 Ho–Cr (3.00 to 3.06 Å) bonds per nm², for the two new faces together.", "The slab's two sides differ, so its energy and stress are their means, and any pair of numbers is in the order of the terminations.", "The slab is bare and stoichiometric. A learned potential (PET-OMat) chose its cut and starting positions, from which r²SCAN relaxed it, with its middle held. A reconstruction may have been missed, and no other thickness was tried.", "The remaining notes are on the crystal's structure and ground state.", "Ho is calculated as trivalent, with its 4f electrons held in the core, so their moment and levels are left out. Its PAW file is pslibrary's, regenerated with an added f projector that was set by agreement with VASP.", "r²SCAN can give a metal moments that are too large, or that the real one lacks, and can choose the wrong order."], "structure": {"cell": {"a": 3.434, "b": 15.709, "c": 9.306}, "sites": [["Ho", "4c", 0, 0.2425, 0.25], ["Ho", "8f", 0, 0.1056, 0.5599], ["Cr", "4c", 0, 0.0532, 0.25], ["B", "4c", 0, 0.4581, 0.25], ["B", "8f", 0, 0.2731, 0.5329], ["B", "8f", 0, 0.3691, 0.651], ["B", "8f", 0, 0.4792, 0.5961]], "relaxed_in": "r²SCAN", "starting_structure": "a measured one from the Crystallography Open Database", "slab": {"atoms": 88, "thickness_A": 18.6, "surface_cell": {"a": 3.43, "b": 15.71, "gamma": 90.0}}}, "values": {"mean_surface_energy_J_per_m2": 2.57, "work_function_eV": [2.76, 4.27], "mean_tensile_surface_stress_averaged_over_directions_N_per_m": 1.9, "outer_atoms_move_out_from_slab_middle_A": [{"Ho": -0.1}, {"B": -0.39}], "moment_within_spheres_of_topmost_atoms_μB": [{"Cr": 1.38}, {"Cr": 1.24}], "their_moment_within_spheres_in_the_crystal_μB": [{"Cr": 1.57}, {"Cr": 1.57}]}, "ground_state": {"method": "r²SCAN", "program": "our DFT code", "energy_above_hull_meV_per_atom": 0, "magnetic_order_without_4f_moments": "antiferromagnetic"}, "run_times": {"this_property": ["The learned potential PET-OMat, first guess at the structure, which DFT may not use (44 atoms): 12 s on 4 vCPUs (AMD EPYC).", "The learned potential PET-OMat, screening and relaxations of candidate slabs, 5 runs: from 8 s (at most 96 atoms) to 6.3 min (at most 200 atoms, 8 faces) on 16 vCPUs (AMD EPYC), summing to 12 min.", "Our DFT code, r²SCAN relaxation in a fixed cell, 3 runs (spin-polarised, cell with vacuum): from 2.5 min (44 atoms, 44 k-points, 5 steps) to 9.9 min (132 atoms, 12 k-points, 7 steps) on 16 vCPUs (Intel Xeon), summing to 17 min.", "Our DFT code, r²SCAN single point, 6 runs (spin-polarised): from 2.2 min (44 atoms, 456 k-points) to 18 min (88 atoms, 64 k-points, cell with vacuum) on 16 vCPUs, summing to 41 min.", "Together these used 19 vCPU-hours.", "These runs were for 3 cuts of its faces together."]}}